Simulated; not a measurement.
{"formula": "SrYGa", "space_group": "Cmcm", "property": "plasma frequency and Fermi velocity", "method": {"name": "r²SCAN", "program": "The DFT code and BoltzTraP2 26.3.1", "known_error": "In our tests on 28 metals, its plasma frequencies missed the measured ones by 13% in the median and were mostly too high, most of all in the magnets Fe and FeSn, at 1.7 and 2.6 times the measured."}, "notes": ["BoltzTraP2 interpolated the bands from 12090 irreducible k-points. The sums over the Fermi surface are at 300 K, without spin–orbit coupling. The plasma frequency is Drude's, unscreened. All electrons are taken to have one mean free path λ, which isn't calculated. Correlations that make electrons heavier are left out.", "These are the figures of the magnetic order that is given, and can change much with that order."], "caution": "The crystal's structure or ground state is in some doubt; see the notes after the results.", "structure": {"cell": {"a": 4.312, "b": 23.229, "c": 4.101}, "sites": [["Sr", "4c", 0, 0.1808, 0.25], ["Y", "4c", 0, 0.4376, 0.25], ["Ga", "4c", 0, 0.0357, 0.25]], "relaxed_in": "r²SCAN", "starting_structure": "a calculated one from the Alexandria database"}, "values": {"plasma_frequency_eV": 2.13, "rms_fermi_velocity_1e5_m_per_s": 3.13, "resistivity_times_mean_free_path_1e-16_ohm_m2": 39.4, "lowest_plasma_frequency_eV": 0.45, "highest_plasma_frequency_eV": 2.7, "resistivity_times_mean_free_path_along_best_axis_1e-16_ohm_m2": 23.4, "resistivity_times_mean_free_path_along_worst_axis_1e-16_ohm_m2": 457}, "ground_state": {"method": "r²SCAN", "program": "dft", "energy_above_hull_meV_per_atom": 83, "magnetic_order": "antiferromagnetic"}, "notes_on_the_results": {"notes": ["The plasma frequency is 2.70 eV along c, 2.46 along a and 0.45 along b, with a root mean square of 2.13. On their own k-mesh, these sums have 0.60 states per eV and atom at the Fermi level.", "The resistivity times λ is 23.4 × 10⁻¹⁶ Ω m² along c, 32.1 along a and 457 along b, with a harmonic mean of 39.4.", "The remaining notes are on the crystal's structure and ground state.", "Only some starts reach its moments, and DFT often gives such a metal moments that the real one lacks, so this one's may not be real."]}, "run_times": {"this_property": ["r²SCAN single point with band energies, 30 runs (12 atoms, 240 k-points, spin-polarised): from 40 s (bands at 55 k-points) to 2.8 min (bands at 892 k-points) on 16 vCPUs, summing to 51 min.", "BoltzTraP2, band interpolation and Boltzmann transport, 5 runs (12 atoms, 22 bands): from 4 s (55 irreducible k-points) to 18 s (1,722 irreducible k-points) on 4 vCPUs (Intel Xeon), summing to 39 s.", "BoltzTraP2, band interpolation and Boltzmann transport, 2 runs (12 atoms, 22 bands): 2.0 min (4,462 irreducible k-points) and 9.4 min (12,090 irreducible k-points) on 32 vCPUs.", "Together these used 20 vCPU-hours."]}}